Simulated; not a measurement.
{"formula": "Ca2MgAs2", "space_group": "Cmc2_1", "property": "Seebeck coefficient against doping and temperature", "of": {"carriers": "electrons"}, "method": {"name": "Boltzmann equation at a constant relaxation time, on HSE06's bands with spin–orbit coupling, as our own script fitted them to its levels and r²SCAN's", "program": "The DFT code and BoltzTraP2 26.3.1", "known_error": "In our only tests with gaps over 1 eV in r²SCAN, on three oxides and TiCoSb, whose gaps reach 2.2 eV, it fell short of all 14 measured coefficients, typically by a third. Our checks add no k-points between the lines that a note describes, so a value can occasionally be off by several times what they show, above all where many bands cross near an edge, as in a supercell."}, "notes": ["Each mass is that of one parabolic band with as many electrons and the same conductivity or Seebeck coefficient.", "The values without an axis are for grains of all orientations side by side.", "While one sign of carrier conducts, the coefficient depends on how the relaxation time changes with energy, and not on its length. The second set of values has scattering in proportion to the density of states, which in doped crystals missed measurements by more, nearly always falling short, and sometimes had the wrong sign.", "Doping only moves the Fermi level in the static crystal's bands, which is crude at 10²¹ per cm³. Phonon drag and polarons are left out, and whether the crystal can be so doped or so heated isn't calculated.", "The remaining notes are on the crystal's structure and ground state.", "The gap in r²SCAN+rVV10 is typically 20 to 30% too narrow, by our tests."], "values": {"net_doping_per_cm3": [1e+18, 1e+19, 1e+20, 1e+21], "seebeck_coefficient_microvolt_per_K": {"300 K": [-401, -210, -67, -34], "600 K": [-492, -297, -125, -59], "900 K": [-554, -357, -178, -83]}, "seebeck_coefficient_with_scattering_by_density_of_states_microvolt_per_K": {"300 K": [-355, -168, -40, 10], "600 K": [-440, -246, -76, 24], "900 K": [-489, -292, -108, 19]}, "seebeck_coefficient_by_axis_microvolt_per_K": {"a": {"300 K": [-400, -210, -67, -30], "600 K": [-491, -296, -124, -53], "900 K": [-551, -354, -174, -74]}, "b": {"300 K": [-403, -212, -68, -18], "600 K": [-494, -298, -126, -35], "900 K": [-552, -356, -174, -59]}, "c": {"300 K": [-401, -211, -68, -59], "600 K": [-495, -300, -132, -94], "900 K": [-570, -374, -201, -122]}}, "conductivity_over_relaxation_time_1e18_per_ohm_m_s": {"300 K": [0.081, 0.81, 7.4, 44], "600 K": [0.077, 0.76, 7.1, 42], "900 K": [0.07, 0.69, 6.4, 40]}, "conductivity_over_relaxation_time_by_axis_1e18_per_ohm_m_s": {"a": {"300 K": [0.18, 1.8, 17, 89], "600 K": [0.17, 1.7, 16, 86], "900 K": [0.15, 1.5, 14, 81]}, "b": {"300 K": [0.031, 0.3, 2.9, 17], "600 K": [0.029, 0.29, 2.7, 15], "900 K": [0.027, 0.27, 2.5, 14]}, "c": {"300 K": [0.032, 0.31, 2.9, 26], "600 K": [0.03, 0.3, 2.8, 25], "900 K": [0.028, 0.28, 2.7, 25]}}, "undoped_seebeck_coefficient_microvolt_per_K": {"900 K": -468}, "undoped_seebeck_coefficient_with_scattering_by_density_of_states_microvolt_per_K": {"900 K": -841}, "undoped_seebeck_coefficient_by_axis_microvolt_per_K": {"a": {"900 K": -825}, "b": {"900 K": null}, "c": {"900 K": 76}}, "undoped_conductivity_over_relaxation_time_1e18_per_ohm_m_s": {"900 K": 7.3e-05}, "undoped_conductivity_over_relaxation_time_by_axis_1e18_per_ohm_m_s": {"a": {"900 K": 0.00013}, "b": {"900 K": 4.2e-05}, "c": {"900 K": 4.3e-05}}, "undoped_carriers_of_each_sign_per_cm3": {"900 K": 740000000000000.0}, "fermi_level_above_the_conduction_band_bottom_eV": {"300 K": [-0.06, 0.01, 0.15, 0.47], "600 K": [-0.17, -0.04, 0.13, 0.46], "900 K": [-0.3, -0.12, 0.09, 0.43]}, "conductivity_mass_in_electron_masses": {"300 K": [0.35, 0.35, 0.38, 0.64], "600 K": [0.37, 0.37, 0.4, 0.67], "900 K": [0.4, 0.41, 0.44, 0.71]}, "seebeck_mass_in_electron_masses": {"300 K": [0.49, 0.49, 0.49, 1.1], "600 K": [0.49, 0.5, 0.51, 1.0], "900 K": [0.53, 0.53, 0.57, 0.96]}, "highest_power_factor_over_relaxation_time_1e10_W_per_m_K2_s": {"300 K": 5.0, "600 K": 15, "900 K": 27}, "doping_at_that_power_factor_per_cm3": {"300 K": 1e+21, "600 K": 1e+21, "900 K": 9e+20}, "seebeck_coefficient_at_that_power_factor_microvolt_per_K": {"300 K": -34, "600 K": -60, "900 K": -85}, "with_a_coefficient_of_at_least_100_microvolt_per_K": {"highest_power_factor_over_relaxation_time_1e10_W_per_m_K2_s": {"300 K": 4.1, "600 K": 11, "900 K": 26}, "doping_at_that_power_factor_per_cm3": {"300 K": 3e+19, "600 K": 9e+19, "900 K": 5e+20}, "seebeck_coefficient_at_that_power_factor_microvolt_per_K": {"300 K": -138, "600 K": -134, "900 K": -101}}, "gap_of_these_bands_eV": 1.81}, "structure": {"cell": {"a": 4.284, "b": 16.198, "c": 7.205}, "sites": [["Ca", "4a", 0, 0.0345, 0], ["Ca", "4a", 0, 0.2013, 0.3364], ["Mg", "4a", 0, 0.4022, 0.157], ["As", "4a", 0, 0.1767, 0.7513], ["As", "4a", 0, 0.4383, 0.7918]], "relaxed_in": "r²SCAN+rVV10", "starting_structure": "a calculated one, made by putting other elements into a structure from the Materials Project or the Crystallography Open Database and relaxing it with the learned potential PET-OMat"}, "ground_state": {"method": "r²SCAN+rVV10", "program": "dft", "energy_above_hull_meV_per_atom": 0, "magnetic_order": "none"}, "notes_on_the_results": {"notes": ["The bands are r²SCAN's, corrected by a fit to HSE06's own levels at 42 k-points. Near the edges the fit misses a point that is left out of it by about 4 meV, on average.", "The bands have a gap of 1.81 eV, against a gap of 1.54 eV in r²SCAN with spin–orbit coupling.", "Within 0.3 eV of their bottom, the conduction bands have minima at the zone-boundary point k = (0, 1, 0) (one valley). Here k is in the reciprocal axes of the conventional cell. Valleys with a barrier of under 15 meV between them count as one. Where two bands cross, the interpolation can make the crossing look like a valley.", "The sums count the calculated bands' states within 1.2 eV of the band edges, with BoltzTraP2's limit on the Fermi function's argument (fd._FD_XMAX) set to 60. For the second set, our script finds the mean squared velocity at each energy in bins of 0.005 meV, on up to eight randomly shifted k-meshes.", "BoltzTraP2 interpolated the bands from 375 k-points that symmetry leaves distinct, and misses further points near the edges by about 2 meV. The crystal's lattice planes lie up to 8.1 Å apart, so each k-point near a band edge was put on a line of 12 across the zone, at right angles to those planes. As a check, the sums were repeated with lines of half as many, and with a Fourier series that is smoother from one line to the next, each time with other random shifts. That changes the given tables of Seebeck coefficients and conductivities by 4% or less, with a coefficient's size taken as at least 86 μV/K and at most 500. Any that it changes by over 5%, or doesn't give, is null, as is an axis's coefficient wherever its conductivity is. So is any mass or power factor that rests on one, or itself changes by over 10%, or whose best doping isn't settled.", "The undoped values hang on the gap, and the coefficient above all on the assumption that electrons and holes have the same relaxation time. At 900 K they hold only for a perfect crystal, since a real one's defects can outnumber so few carriers. At 300 and 600 K so few carriers cross the gap that they aren't given.", "The highest power factor is sought among the dopings of 10¹⁷ to 10²¹ per cm³ that give the coefficient the carriers' own sign, and leave the Fermi level within 0.5 eV of the gap. At 300 K it is still rising at one of those limits. At 300, 600 and 900 K its coefficient is under 100 μV/K in size, so the carriers' own conduction of heat would leave a poor thermoelectric."]}, "run_times": {"this_property": ["r²SCAN single point, 2 runs (10 atoms): 10 s (48 k-points) and 23 s (162 k-points) on 4 vCPUs (AMD EPYC).", "r²SCAN single point with band energies, 4 runs (10 atoms, 48 k-points): from 9 s (bands at 7 k-points) to 32 s (bands at 67 k-points) on 4 vCPUs (AMD EPYC), summing to 66 s.", "r²SCAN+SOC single point with band energies, 5 runs (10 atoms, 48 k-points): from 8 s (bands at 6 k-points) to 73 s (bands at 86 k-points) on 16 vCPUs, summing to 2.7 min.", "Gaussian-process model of a hybrid's correction to the bands, 3 runs: 2 to 3 s each on 4 vCPUs (AMD EPYC), summing to 7 s.", "HSE06+SOC single point with band energies, 3 runs (10 atoms, 36 k-points, light settings): from 2.0 min (bands at 9 k-points) to 2.8 min (bands at 12 k-points) on 16 vCPUs (AMD EPYC), summing to 7.1 min.", "r²SCAN+SOC single point with band energies, 2 runs (10 atoms, 48 k-points): 52 s (bands at 102 k-points) and 60 s (bands at 103 k-points) on 16 vCPUs (Intel Xeon).", "BoltzTraP2, band interpolation and Boltzmann transport, 3 runs (10 atoms, 18 bands): from 17 s to 19 s (both of those: 375 irreducible k-points) on 4 vCPUs (AMD EPYC), summing to 53 s.", "BoltzTraP2, band interpolation and search for valleys (10 atoms, 18 bands, 176 irreducible k-points): 3 s on 4 vCPUs (AMD EPYC).", "Together these used 3.3 vCPU-hours."]}}